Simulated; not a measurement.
{"formula": "Pt2SbAs", "space_group": "P3m1", "property": "electric field gradients and quadrupole couplings", "method": {"name": "r²SCAN", "program": "dft", "known_error": "In our tests on 74 crystals, 83 quadrupole couplings of various elements lay typically 10% from the measured ones, and within 25% four times in five, though small ones can be far off."}, "notes": ["The gradients are for atoms at rest. Vzz is the tensor's principal value of largest size. A coupling is the size of eQVzz/h, for the isotope's tabulated quadrupole moment Q (Stone, IAEA, INDC(NDS)-0833, 2021). A site's number counts its element's sites in the structure's order.", "Spin–orbit coupling is left out, which can move the gradients at and beside Pt and Sb. In our tests it moved some heavy elements' by next to nothing, and Bi's in Bi₂Se₃ by over half."], "caution": "Some of these results are doubtful; see the notes after them.", "values": {"sites": {"Pt1": {"Vzz_1e21_V_per_m2": null}, "Pt2": {"Vzz_1e21_V_per_m2": null}, "Sb": {"Vzz_1e21_V_per_m2": 11.0, "asymmetry": 0.0, "isotope": "121Sb", "quadrupole_coupling_size_MHz": 144, "highest_NQR_line_MHz": 43.3}, "As": {"Vzz_1e21_V_per_m2": 11.4, "asymmetry": 0.0, "Vzz_axis": "along c (towards a neighbouring Sb)", "isotope": "75As", "quadrupole_coupling_size_MHz": 86.0, "highest_NQR_line_MHz": 43.0}}}, "structure": {"cell": {"a": 3.961, "c": 6.316}, "sites": [["Pt", "1a", 0, 0, 0], ["Pt", "1b", "1/3", "2/3", 0.2501], ["Sb", "1c", "2/3", "1/3", 0.4361], ["As", "1c", "2/3", "1/3", 0.8672]], "relaxed_in": "r²SCAN", "starting_structure": "a calculated one from the Alexandria database"}, "ground_state": {"method": "r²SCAN", "program": "dft", "energy_above_hull_meV_per_atom": 95, "magnetic_order": "none"}, "notes_on_the_results": {"notes": ["In 10²¹ V/m², Vzz comes out as +1.7 (asymmetry 0.00) at Pt1 and +1.4 (asymmetry 0.00) at Pt2. That isn't given as a value, since it's what is left of large parts that cancel, on which our codes have disagreed.", "By Löwdin's projections, As's p orbital along the axis of Vzz holds 1.05 electrons, and the two across it 1.20 each on average. These counts move charge from anions to cations, so they compare only between sites with like neighbours, and to about 0.03 electron. In our tests an imbalance of under 0.2 electron followed the gradient poorly.", "At Sb, a coarser mesh of k-points may change the gradient by up to a quarter, or by 0.04 × 10²¹ V/m² where it is small."]}, "run_times": {"this_property": ["r²SCAN single point with electric field gradients, 2 runs (4 atoms): 11 s (5,616 k-points) and 18 s (14,112 k-points) on 16 vCPUs (AMD EPYC).", "r²SCAN single point (4 atoms, 3,087 k-points): 36 s on 4 vCPUs (AMD EPYC).", "Together these used 10 vCPU-minutes."]}}